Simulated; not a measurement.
{"formula": "CaCoCuGe2", "space_group": "I-4m2", "property": "magnetocrystalline anisotropy and orbital moments", "method": {"name": "r²SCAN with spin–orbit coupling, in the projected form, by second variation, summed by tetrahedra", "program": "dft", "known_error": "On 20 ferromagnetic metals in our tests, given their measured structures and orders, it had the measured easy direction for 16 and the anisotropy constant within a factor of two for 10, but another order can reverse its sign. r²SCAN has no unique form for spins that can tilt. On 60 random magnets with small cells, in the DFT code but with smearing, older PAW data and coarser k-meshes, the spin–orbit part in its multicollinear form, which we trust less, differed from the projected form's by a median of 21%, and had the other sign for 6. In the projected form, second variation came within 10% of self-consistent runs for 56 of the 58 of those that had both."}, "notes": ["In the calculated order, spins are opposed in all of the Co–Co pairs at 4.06 Å and in none at 5.75 Å. The real crystal's pattern can be another.", "The anisotropy is for 0 K, and includes the dipolar energy. We haven't tested the orbital moments against measurements.", "The remaining notes are on the crystal's structure and ground state.", "r²SCAN puts the magnetic metals Cr, Fe and Co too low in energy beside many of their compounds, so one that has been made can seem unstable, most of all where that element is among its competing phases.", "r²SCAN can give a metal moments that are too large, or that the real one lacks, and can choose the wrong order."], "values": {"anisotropy_constant_MJ_per_m3": 0.09, "anisotropy_energy_meV_per_magnetic_atom": 0.047, "easy_axis": "[110]", "hard_axis": "c", "direction_is_clear_of_the_k_point_error": true, "orbital_moments_μB": {"spins along [110]": {"Co": 0.086}, "spins along [1 −1 0]": {"Co": 0.086}}}, "structure": {"cell": {"a": 4.063, "c": 10.227}, "sites": [["Ca", "2a", 0, 0, 0], ["Co", "2c", 0, 0.5, 0.25], ["Cu", "2d", 0, 0.5, 0.75], ["Ge", "4e", 0, 0, 0.3741]], "relaxed_in": "r²SCAN", "starting_structure": "a calculated one from the Alexandria database"}, "ground_state": {"method": "r²SCAN", "program": "dft", "energy_above_hull_meV_per_atom": 24, "magnetic_order": "antiferromagnetic"}, "notes_on_the_results": {"notes": ["Spin–orbit coupling is added to the collinear state by second variation. In r²SCAN the spin moments within atomic spheres are Co ±1.54 μB.", "The easiest direction is [110]. Spins along [1 −1 0] cost 0.047 meV per magnetic atom more, and along c, the hardest, 0.170. The barrier between the first two is K = 0.090 MJ/m³, to within about 0.036 from the k-points and how they are summed. The order has less symmetry than the crystal, and this is for the domain whose spins are reversed by the shortest step along [1 −1 1] and kept by that along [111].", "In meV per magnetic atom, the energy along [1 −1 0] less that along [110] is made of +0.0254 from spin–orbit coupling in second variation with smearing, +0.0209 from removing the smearing and +0.0009 from the dipolar fields between the atoms (without a sample's shape). Half the change in each element's spin–orbit energy is Ca +0.0007, Co +0.0365, Cu −0.0061, Ge −0.0084. That splits what two elements cause together equally between them, and would add up to the first part if second order were exact. The shares leave out what removing the smearing adds, so they are at best a rough guide to which element causes the anisotropy.", "Orbital moments are means over a site's atoms, projected on orthogonalised (Löwdin) atomic orbitals, in second variation, and positive where parallel to the atom's spin.", "The dipolar part is summed over the spin density of the run without spin–orbit coupling. It leaves out each atom's field on itself, taking an atom to be all the points that lie nearest to it.", "In its projected form, r²SCAN sees the spin density only along the direction that is being tested, so a tilt of the spins away from that direction has no exchange field.", "The finest k-mesh has 2,400 points. The directions' energies are summed on it by tetrahedra, which have no smearing but converge more slowly with the k-mesh. The density, the spin and orbital moments and the elements' shares have a Gaussian smearing of 0.1 eV. The PAW data and the cutoff, of 561 eV, are the defaults of the DFT code."]}, "run_times": {"this_property": ["r²SCAN single point (10 atoms, 300 k-points, spin-polarised): 89 s on 4 vCPUs (Intel Xeon).", "NumPy and SciPy, dipolar sum over the spin density: 6 s on 4 vCPUs (Intel Xeon).", "r²SCAN single point with force-theorem magnetic anisotropy, continued from the converged state (10 atoms, 300 k-points, 2,400-point k-mesh for the non-self-consistent bands, spin-polarised): 12 min on 4 vCPUs (Intel Xeon).", "Together these used 53 vCPU-minutes."]}}